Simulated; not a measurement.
{"formula": "Ac2NiRhO6", "space_group": "P2_1/c", "property": "magnetic ground state among collinear orders", "method": {"name": "r²SCAN+U (U = 2.4 eV on Ni)", "program": "dft", "known_error": "On oxides and halides with a U in our tests, it told rightly whether a magnet has a net moment or is an antiferromagnet in 158 of 184, missed measured ordered moments by 0.3 μB on average, and gave an order to 10 of 11 that really have none."}, "notes": ["The moments are spins alone, and a site's is that within a sphere whose radius is about 0.4 of its atom's shortest bond. That holds only a third to three quarters of a 4d or 5d ion's spin.", "A label such as O1 counts that element's sites, in the structure's order.", "The values with spin–orbit coupling rest on a further run, with no atom moved and the spins started along c. All the others leave it out.", "The magnetic orders were compared without spin–orbit coupling, which is strong on Rh, and can change which is lowest."], "caution": "Some of these results are doubtful; see the notes after them.", "values": {"magnetic_order": "antiferromagnetic", "kind_of_order_is_decided_in_this_method": true, "net_moment_μB_per_formula_unit": 0.0, "site_moments_μB": {"Ni": [1.65, -1.65], "Rh": [0.5, -0.5], "O1": [0.07, -0.07], "O3": [0.09, -0.09, 0.06, -0.06]}, "with_spin_orbit": {"sizes_of_spin_moments_μB": {"Ni": 1.65, "Rh": 0.49}}, "without_it_on_the_same_k_points": {"sizes_of_spin_moments_μB": {"Ni": 1.65, "Rh": 0.5}}, "list_of_orders": [{"order": "the ground state's order (spins opposed in half of the Ni–Rh pairs at 3.98 Å, half at 4.01 Å, 2/3 of the Ni–Ni pairs at 5.63 Å, 2/3 of the Rh–Rh pairs at 5.63 Å, none of the Ni–Ni pairs at 5.67 Å and none of the Rh–Rh pairs at 5.67 Å)", "energy_meV_per_magnetic_atom": -1.1}, {"order": "spins opposed in half of the Ni–Rh pairs at 3.98 Å, half at 4.01 Å, none of the Ni–Ni pairs at 5.63 Å, none of the Rh–Rh pairs at 5.63 Å, all of the Ni–Ni pairs at 5.67 Å and all of the Rh–Rh pairs at 5.67 Å", "energy_meV_per_magnetic_atom": -1.0}, {"order": "spins opposed in half of the Ni–Rh pairs at 3.98 Å, half at 4.01 Å, none of the Ni–Ni pairs at 5.63 Å, 2/3 of the Rh–Rh pairs at 5.63 Å, all of the Ni–Ni pairs at 5.67 Å and none of the Rh–Rh pairs at 5.67 Å", "energy_meV_per_magnetic_atom": -1.0}, {"order": "parallel spins", "energy_meV_per_magnetic_atom": 0}]}, "structure": {"cell": {"a": 5.721, "b": 5.636, "c": 9.81, "beta": 126.02}, "sites": [["Ni", "2a", 0, 0, 0], ["Rh", "2d", 0.5, 0, 0.5], ["Ac", "4e", 0.2529, 0.02, 0.7492], ["O", "4e", 0.1926, 0.0028, 0.2537], ["O", "4e", 0.2626, 0.7262, 0.036], ["O", "4e", 0.3078, 0.2322, 0.0304]], "relaxed_in": "r²SCAN+U (U = 2.4 eV on Ni)", "starting_structure": "a calculated one from the Alexandria database"}, "ground_state": {"method": "r²SCAN+U", "program": "dft", "energy_above_hull_meV_per_atom": 0}, "notes_on_the_results": {"notes": ["By their coarse meshes of k-points, the list's energies can be several meV off.", "Spins are opposed in 2/3 of the Ni–Ni pairs at 5.63 Å and in none at 5.66 Å. The spins form alternating (100) layers, 4.6 Å apart. The pairs that O bridges at over 140° are Ni–O–Rh at 3.97 Å (160°) and 4.02 Å (161 to 163°), half opposed.", "This is the lowest state found from 20 collinear starts. The list's distances and energies, per Ni, are from rougher runs with fewer k-points, on the structure relaxed from parallel spins. With the two compared states relaxed and with the full k-points, this state lies 5.9 meV per Ni below parallel spins. The list leaves out further states, from −0.9 up.", "In its magnetic order, a distortion shifts atoms by up to 0.01 Å, which is averaged out in the structure that is given.", "The electrons with a U may settle in several states, and this is the lowest that a search found in this cell.", "The ground state's band edges weren't searched for again with spin–orbit coupling, so its gap with that may be too wide.", "The crystal has moments on Rh, which has no U, and in our tests on such compounds so narrow a gap in r²SCAN+U was typically a seventh of HSE06's."]}}